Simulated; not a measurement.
{"series": "H crossing amorphous conductors", "what_changes": "the host", "about": "These values are gathered from the members' own records, and the series may have further members that aren't given here. A pair of members is compared in the methods that have both. The methods disagree on it if two put it in opposite orders, each by more than any stated margin, and it's otherwise too close to tell if one is within that margin. Signs are counted likewise. A percentage is null where the mean size is within the margin. Agreement between methods doesn't show that they're right.", "quantities": [{"quantity": "the solution energy at a cell's lowest site, from the element's gas (or diamond, or α-boron), in eV", "methods_and_checks": [{"for": ["amorphous Co₂₀Fe₆₀B₂₀", "amorphous Co₅₀Ti₅₀", "amorphous Co₅₅W₄₅", "amorphous Co₆₉W₁₄P₁₇", "amorphous Co₈₉Zr₁₁", "amorphous Fe₄₀Ni₄₀B₂₀"], "about": "Plane-wave PAW DFT in VASP 6.6.1, as means over periodic cells of 100 to 120 atoms that learned potentials quenched. The learned potential PET-OMat-S 1.0 mapped the guest's sites and hops. PBEsol chose among them, and relaxed the lowest site and the highest saddle. r²SCAN and RPBE are single points on those structures, scaled to their own volumes of the host, and may themselves prefer others. r²SCAN overstates this host's moments. No value includes vibrations, and the search can miss a lower site or chain. Between the cells of one glass, the activation energy of diffusion has a standard deviation of about 15%. The solution energy's is 0.06 eV for H in alloys and 0.2 eV in nitrides and carbides (of a typical 0.4 eV), 0.2 to 0.3 eV for N, O and F (about 10%), 0.3 to 0.4 eV for B, C and Cl (35 to 50%), and 0.2, 0.45 and 0.7 eV for He, S and Ar (about 20%). Br's is 0.7 eV, as large as its typical value. A smaller difference between two hosts may be chance. Its check against measurements missed. With zero-point terms, the main method's activation energies for H's hops in Pd–Si, Pd–Cu–Si and Fe–Ni–B were off by +32, +43 and −3%, or 26% on average, for a mark of 25% that was set beforehand. Four of those six measurements are of local hops, and against the two of long-range diffusion ours are about 50 and 80% too high. Near room temperature D was too low in all four glasses, by about 4 times (Fe–Ni–B), 30 (Pd–Si), several hundred or more (Ni–P) and 10⁵ (Ni–Zr, whose samples had less Zr and a few per cent of H). As effective barriers those are 34% too high on average, for the same mark, and their differences between the glasses were worse than a guess of none. In Pd–Si, r²SCAN's solution energy matched one that we derived from an isotherm, which is unsure by about 30%, while PBEsol's was 140% deeper and RPBE's about zero. The measured Fe–Ni glasses mostly had P or Mo too. A sample's H may fill its deepest sites, and against heavily loaded Ni–Zr and Ti–Ni our activation energies are about 70% higher."}, {"for": ["amorphous Cu₅₀Zr₅₀", "amorphous Cu₆₀Zr₄₀", "amorphous Ir₄₅Ta₅₅", "amorphous Ni₅₀Zr₅₀", "amorphous Pd₇₈Cu₆Si₁₆", "amorphous Pd₈₀Si₂₀", "amorphous Ru₅₀Ta₅₀", "amorphous Ru₇₀Ta₃₀", "amorphous Ru₇₂B₂₈", "amorphous Ru₈₀P₂₀", "amorphous Ta₇₅Si₂₅", "amorphous Ti₆₀Ni₄₀"], "about": "Plane-wave PAW DFT in VASP 6.6.1, as means over periodic cells of 100 to 120 atoms that learned potentials quenched. The learned potential PET-MAD-S 1.6 mapped the guest's sites and hops. r²SCAN chose among them, and relaxed the lowest site and the highest saddle. PBEsol and RPBE are single points on those structures, scaled to their own volumes of the host, and may themselves prefer others. No value includes vibrations, and the search can miss a lower site or chain. Between the cells of one glass, the activation energy of diffusion has a standard deviation of about 15%. The solution energy's is 0.06 eV for H in alloys and 0.2 eV in nitrides and carbides (of a typical 0.4 eV), 0.2 to 0.3 eV for N, O and F (about 10%), 0.3 to 0.4 eV for B, C and Cl (35 to 50%), and 0.2, 0.45 and 0.7 eV for He, S and Ar (about 20%). Br's is 0.7 eV, as large as its typical value. A smaller difference between two hosts may be chance. Its check against measurements missed. With zero-point terms, the main method's activation energies for H's hops in Pd–Si, Pd–Cu–Si and Fe–Ni–B were off by +32, +43 and −3%, or 26% on average, for a mark of 25% that was set beforehand. Four of those six measurements are of local hops, and against the two of long-range diffusion ours are about 50 and 80% too high. Near room temperature D was too low in all four glasses, by about 4 times (Fe–Ni–B), 30 (Pd–Si), several hundred or more (Ni–P) and 10⁵ (Ni–Zr, whose samples had less Zr and a few per cent of H). As effective barriers those are 34% too high on average, for the same mark, and their differences between the glasses were worse than a guess of none. In Pd–Si, r²SCAN's solution energy matched one that we derived from an isotherm, which is unsure by about 30%, while PBEsol's was 140% deeper and RPBE's about zero. The measured Fe–Ni glasses mostly had P or Mo too. A sample's H may fill its deepest sites, and against heavily loaded Ni–Zr and Ti–Ni our activation energies are about 70% higher."}, {"for": ["amorphous MoN", "amorphous Mo₂C", "amorphous Ru₃₇Ta₃₇N₂₆", "amorphous TaC", "amorphous TaN", "amorphous Ta₂N", "amorphous Ta₃₆Si₁₄N₅₀", "amorphous Ta₄N", "amorphous Ta₄N₅", "amorphous Ta₅₀C₂₅N₂₅", "amorphous Ta₅₀N₃₂O₁₈", "amorphous Ta₅₀Si₂₀N₃₀", "amorphous TiN", "amorphous TiSi", "amorphous Ti₃₅Al₁₅N₅₀", "amorphous Ti₃₅Si₂₂N₄₃", "amorphous Ti₃₇Al₂₇C₃₆", "amorphous Ti₄₂C₁₇N₄₁", "amorphous Ti₄₂Si₈N₅₀", "amorphous Ti₄₇N₃₃O₂₀", "amorphous WN", "amorphous WSi₂", "amorphous W₂C", "amorphous W₂N", "amorphous W₃₆Si₁₄N₅₀", "amorphous W₄N", "amorphous W₆₄B₂₀N₁₆"], "about": "Plane-wave PAW DFT in VASP 6.6.1, as means over periodic cells of 100 to 120 atoms that learned potentials quenched. The learned potential PET-MAD-S 1.6 mapped the guest's sites and hops. r²SCAN chose among them, and relaxed the lowest site and the highest saddle. PBEsol and RPBE are single points on those structures, scaled to their own volumes of the host, and may themselves prefer others. No value includes vibrations, and the search can miss a lower site or chain. Between the cells of one glass, the activation energy of diffusion has a standard deviation of about 15%. The solution energy's is 0.06 eV for H in alloys and 0.2 eV in nitrides and carbides (of a typical 0.4 eV), 0.2 to 0.3 eV for N, O and F (about 10%), 0.3 to 0.4 eV for B, C and Cl (35 to 50%), and 0.2, 0.45 and 0.7 eV for He, S and Ar (about 20%). Br's is 0.7 eV, as large as its typical value. A smaller difference between two hosts may be chance. This sort of case hasn't been checked against measurements. For H in metallic glasses, the same calculation mostly gave barriers that were too high, by 30 to 80%, and too low a D."}, {"for": ["amorphous Ni₈₀P₂₀"], "about": "Plane-wave PAW DFT in VASP 6.6.1, as means over periodic cells of 100 to 120 atoms that learned potentials quenched. The learned potential PET-MAD-S 1.6 mapped the guest's sites and hops. PBEsol chose among them, and relaxed the lowest site and the highest saddle. r²SCAN and RPBE are single points on those structures, scaled to their own volumes of the host, and may themselves prefer others. r²SCAN overstates this host's moments. No value includes vibrations, and the search can miss a lower site or chain. Between the cells of one glass, the activation energy of diffusion has a standard deviation of about 15%. The solution energy's is 0.06 eV for H in alloys and 0.2 eV in nitrides and carbides (of a typical 0.4 eV), 0.2 to 0.3 eV for N, O and F (about 10%), 0.3 to 0.4 eV for B, C and Cl (35 to 50%), and 0.2, 0.45 and 0.7 eV for He, S and Ar (about 20%). Br's is 0.7 eV, as large as its typical value. A smaller difference between two hosts may be chance. Its check against measurements missed. With zero-point terms, the main method's activation energies for H's hops in Pd–Si, Pd–Cu–Si and Fe–Ni–B were off by +32, +43 and −3%, or 26% on average, for a mark of 25% that was set beforehand. Four of those six measurements are of local hops, and against the two of long-range diffusion ours are about 50 and 80% too high. Near room temperature D was too low in all four glasses, by about 4 times (Fe–Ni–B), 30 (Pd–Si), several hundred or more (Ni–P) and 10⁵ (Ni–Zr, whose samples had less Zr and a few per cent of H). As effective barriers those are 34% too high on average, for the same mark, and their differences between the glasses were worse than a guess of none. In Pd–Si, r²SCAN's solution energy matched one that we derived from an isotherm, which is unsure by about 30%, while PBEsol's was 140% deeper and RPBE's about zero. The measured Fe–Ni glasses mostly had P or Mo too. A sample's H may fill its deepest sites, and against heavily loaded Ni–Zr and Ti–Ni our activation energies are about 70% higher."}], "members": [{"member": "amorphous Co₂₀Fe₆₀B₂₀"}, {"member": "amorphous Co₅₀Ti₅₀"}, {"member": "amorphous Co₅₅W₄₅"}, {"member": "amorphous Co₆₉W₁₄P₁₇"}, {"member": "amorphous Co₈₉Zr₁₁"}, {"member": "amorphous Cu₅₀Zr₅₀", "r²SCAN": -0.95, "PBEsol": -0.99, "RPBE": -0.7}, {"member": "amorphous Cu₆₀Zr₄₀", "r²SCAN": -0.91, "PBEsol": -0.97, "RPBE": -0.67}, {"member": "amorphous Fe₄₀Ni₄₀B₂₀"}, {"member": "amorphous Ir₄₅Ta₅₅", "r²SCAN": -0.44, "PBEsol": -0.56, "RPBE": -0.26}, {"member": "amorphous MoN", "note": "Its record lists doubts.", "r²SCAN": -0.33, "PBEsol": -0.48, "RPBE": -0.14}, {"member": "amorphous Mo₂C", "r²SCAN": -0.15, "PBEsol": -0.3, "RPBE": 0.02}, {"member": "amorphous Ni₅₀Zr₅₀", "note": "Its record lists doubts.", "r²SCAN": -0.89, "PBEsol": -0.95, "RPBE": -0.66}, {"member": "amorphous Ni₈₀P₂₀"}, {"member": "amorphous Pd₇₈Cu₆Si₁₆", "note": "Its record lists doubts.", "r²SCAN": -0.2, "PBEsol": -0.4, "RPBE": -0.04}, {"member": "amorphous Pd₈₀Si₂₀", "r²SCAN": -0.14, "PBEsol": -0.34, "RPBE": 0.01}, {"member": "amorphous Ru₃₇Ta₃₇N₂₆", "r²SCAN": -0.32, "PBEsol": -0.45, "RPBE": -0.14}, {"member": "amorphous Ru₅₀Ta₅₀", "r²SCAN": -0.34, "PBEsol": -0.46, "RPBE": -0.16}, {"member": "amorphous Ru₇₀Ta₃₀", "r²SCAN": -0.19, "PBEsol": -0.39, "RPBE": -0.04}, {"member": "amorphous Ru₇₂B₂₈", "r²SCAN": 0.02, "PBEsol": -0.19, "RPBE": 0.17}, {"member": "amorphous Ru₈₀P₂₀", "r²SCAN": 0.01, "PBEsol": -0.21, "RPBE": 0.14}, {"member": "amorphous TaC", "note": "Its record lists doubts.", "r²SCAN": -0.43, "PBEsol": -0.52, "RPBE": -0.23}, {"member": "amorphous TaN", "r²SCAN": -0.37, "PBEsol": -0.44, "RPBE": -0.17}, {"member": "amorphous Ta₂N", "r²SCAN": -0.62, "PBEsol": -0.7, "RPBE": -0.4}, {"member": "amorphous Ta₃₆Si₁₄N₅₀", "note": "Its record lists doubts.", "r²SCAN": -0.55, "PBEsol": -0.53, "RPBE": -0.28}, {"member": "amorphous Ta₄N", "r²SCAN": -0.56, "PBEsol": -0.66, "RPBE": -0.36}, {"member": "amorphous Ta₄N₅", "r²SCAN": -0.35, "PBEsol": -0.52, "RPBE": -0.14}, {"member": "amorphous Ta₅₀C₂₅N₂₅", "note": "Its record lists doubts.", "r²SCAN": -0.5, "PBEsol": -0.58, "RPBE": -0.29}, {"member": "amorphous Ta₅₀N₃₂O₁₈", "r²SCAN": -0.64, "PBEsol": -0.65, "RPBE": -0.36}, {"member": "amorphous Ta₅₀Si₂₀N₃₀", "r²SCAN": -0.19, "PBEsol": -0.33, "RPBE": -0.03}, {"member": "amorphous Ta₇₅Si₂₅", "r²SCAN": -0.49, "PBEsol": -0.6, "RPBE": -0.29}, {"member": "amorphous TiN", "r²SCAN": -0.71, "PBEsol": -0.76, "RPBE": -0.46}, {"member": "amorphous TiSi", "r²SCAN": -0.5, "PBEsol": -0.65, "RPBE": -0.31}, {"member": "amorphous Ti₃₅Al₁₅N₅₀", "note": "Its record lists doubts.", "r²SCAN": -0.68, "PBEsol": -0.68, "RPBE": -0.4}, {"member": "amorphous Ti₃₅Si₂₂N₄₃", "r²SCAN": -0.38, "PBEsol": -0.44, "RPBE": -0.18}, {"member": "amorphous Ti₃₇Al₂₇C₃₆", "r²SCAN": -0.48, "PBEsol": -0.55, "RPBE": -0.26}, {"member": "amorphous Ti₄₂C₁₇N₄₁", "r²SCAN": -0.53, "PBEsol": -0.68, "RPBE": -0.32}, {"member": "amorphous Ti₄₂Si₈N₅₀", "note": "Its record lists doubts.", "r²SCAN": -0.65, "PBEsol": -0.65, "RPBE": -0.4}, {"member": "amorphous Ti₄₇N₃₃O₂₀", "r²SCAN": -0.55, "PBEsol": -0.62, "RPBE": -0.31}, {"member": "amorphous Ti₆₀Ni₄₀", "r²SCAN": -0.79, "PBEsol": -0.89, "RPBE": -0.59}, {"member": "amorphous WN", "r²SCAN": -0.35, "PBEsol": -0.44, "RPBE": -0.1}, {"member": "amorphous WSi₂", "note": "Its record lists doubts.", "r²SCAN": 0.04, "PBEsol": -0.14, "RPBE": 0.16}, {"member": "amorphous W₂C", "r²SCAN": -0.07, "PBEsol": -0.26, "RPBE": 0.08}, {"member": "amorphous W₂N", "note": "Its record lists doubts.", "r²SCAN": -0.31, "PBEsol": -0.49, "RPBE": -0.16}, {"member": "amorphous W₃₆Si₁₄N₅₀", "note": "Its record lists doubts.", "r²SCAN": -0.53, "PBEsol": -0.66, "RPBE": -0.35}, {"member": "amorphous W₄N", "r²SCAN": -0.23, "PBEsol": -0.38, "RPBE": -0.06}, {"member": "amorphous W₆₄B₂₀N₁₆", "r²SCAN": -0.07, "PBEsol": -0.22, "RPBE": 0.09}]}, {"quantity": "the activation energy of permeation: the highest saddle on the lowest endless chain, from the element's gas (or diamond, or α-boron), in eV", "methods_and_checks": [{"for": ["amorphous Co₂₀Fe₆₀B₂₀", "amorphous Co₅₀Ti₅₀", "amorphous Co₅₅W₄₅", "amorphous Co₆₉W₁₄P₁₇", "amorphous Co₈₉Zr₁₁", "amorphous Fe₄₀Ni₄₀B₂₀"], "about": "Plane-wave PAW DFT in VASP 6.6.1, as means over periodic cells of 100 to 120 atoms that learned potentials quenched. The learned potential PET-OMat-S 1.0 mapped the guest's sites and hops. PBEsol chose among them, and relaxed the lowest site and the highest saddle. r²SCAN and RPBE are single points on those structures, scaled to their own volumes of the host, and may themselves prefer others. r²SCAN overstates this host's moments. No value includes vibrations, and the search can miss a lower site or chain. Between the cells of one glass, the activation energy of diffusion has a standard deviation of about 15%. The solution energy's is 0.06 eV for H in alloys and 0.2 eV in nitrides and carbides (of a typical 0.4 eV), 0.2 to 0.3 eV for N, O and F (about 10%), 0.3 to 0.4 eV for B, C and Cl (35 to 50%), and 0.2, 0.45 and 0.7 eV for He, S and Ar (about 20%). Br's is 0.7 eV, as large as its typical value. A smaller difference between two hosts may be chance. Its check against measurements missed. With zero-point terms, the main method's activation energies for H's hops in Pd–Si, Pd–Cu–Si and Fe–Ni–B were off by +32, +43 and −3%, or 26% on average, for a mark of 25% that was set beforehand. Four of those six measurements are of local hops, and against the two of long-range diffusion ours are about 50 and 80% too high. Near room temperature D was too low in all four glasses, by about 4 times (Fe–Ni–B), 30 (Pd–Si), several hundred or more (Ni–P) and 10⁵ (Ni–Zr, whose samples had less Zr and a few per cent of H). As effective barriers those are 34% too high on average, for the same mark, and their differences between the glasses were worse than a guess of none. In Pd–Si, r²SCAN's solution energy matched one that we derived from an isotherm, which is unsure by about 30%, while PBEsol's was 140% deeper and RPBE's about zero. The measured Fe–Ni glasses mostly had P or Mo too. A sample's H may fill its deepest sites, and against heavily loaded Ni–Zr and Ti–Ni our activation energies are about 70% higher."}, {"for": ["amorphous Cu₅₀Zr₅₀", "amorphous Cu₆₀Zr₄₀", "amorphous Ir₄₅Ta₅₅", "amorphous Ni₅₀Zr₅₀", "amorphous Pd₇₈Cu₆Si₁₆", "amorphous Pd₈₀Si₂₀", "amorphous Ru₅₀Ta₅₀", "amorphous Ru₇₀Ta₃₀", "amorphous Ru₇₂B₂₈", "amorphous Ru₈₀P₂₀", "amorphous Ta₇₅Si₂₅", "amorphous Ti₆₀Ni₄₀"], "about": "Plane-wave PAW DFT in VASP 6.6.1, as means over periodic cells of 100 to 120 atoms that learned potentials quenched. The learned potential PET-MAD-S 1.6 mapped the guest's sites and hops. r²SCAN chose among them, and relaxed the lowest site and the highest saddle. PBEsol and RPBE are single points on those structures, scaled to their own volumes of the host, and may themselves prefer others. No value includes vibrations, and the search can miss a lower site or chain. Between the cells of one glass, the activation energy of diffusion has a standard deviation of about 15%. The solution energy's is 0.06 eV for H in alloys and 0.2 eV in nitrides and carbides (of a typical 0.4 eV), 0.2 to 0.3 eV for N, O and F (about 10%), 0.3 to 0.4 eV for B, C and Cl (35 to 50%), and 0.2, 0.45 and 0.7 eV for He, S and Ar (about 20%). Br's is 0.7 eV, as large as its typical value. A smaller difference between two hosts may be chance. Its check against measurements missed. With zero-point terms, the main method's activation energies for H's hops in Pd–Si, Pd–Cu–Si and Fe–Ni–B were off by +32, +43 and −3%, or 26% on average, for a mark of 25% that was set beforehand. Four of those six measurements are of local hops, and against the two of long-range diffusion ours are about 50 and 80% too high. Near room temperature D was too low in all four glasses, by about 4 times (Fe–Ni–B), 30 (Pd–Si), several hundred or more (Ni–P) and 10⁵ (Ni–Zr, whose samples had less Zr and a few per cent of H). As effective barriers those are 34% too high on average, for the same mark, and their differences between the glasses were worse than a guess of none. In Pd–Si, r²SCAN's solution energy matched one that we derived from an isotherm, which is unsure by about 30%, while PBEsol's was 140% deeper and RPBE's about zero. The measured Fe–Ni glasses mostly had P or Mo too. A sample's H may fill its deepest sites, and against heavily loaded Ni–Zr and Ti–Ni our activation energies are about 70% higher."}, {"for": ["amorphous MoN", "amorphous Mo₂C", "amorphous Ru₃₇Ta₃₇N₂₆", "amorphous TaC", "amorphous TaN", "amorphous Ta₂N", "amorphous Ta₃₆Si₁₄N₅₀", "amorphous Ta₄N", "amorphous Ta₄N₅", "amorphous Ta₅₀C₂₅N₂₅", "amorphous Ta₅₀N₃₂O₁₈", "amorphous Ta₅₀Si₂₀N₃₀", "amorphous TiN", "amorphous TiSi", "amorphous Ti₃₅Al₁₅N₅₀", "amorphous Ti₃₅Si₂₂N₄₃", "amorphous Ti₃₇Al₂₇C₃₆", "amorphous Ti₄₂C₁₇N₄₁", "amorphous Ti₄₂Si₈N₅₀", "amorphous Ti₄₇N₃₃O₂₀", "amorphous WN", "amorphous WSi₂", "amorphous W₂C", "amorphous W₂N", "amorphous W₃₆Si₁₄N₅₀", "amorphous W₄N", "amorphous W₆₄B₂₀N₁₆"], "about": "Plane-wave PAW DFT in VASP 6.6.1, as means over periodic cells of 100 to 120 atoms that learned potentials quenched. The learned potential PET-MAD-S 1.6 mapped the guest's sites and hops. r²SCAN chose among them, and relaxed the lowest site and the highest saddle. PBEsol and RPBE are single points on those structures, scaled to their own volumes of the host, and may themselves prefer others. No value includes vibrations, and the search can miss a lower site or chain. Between the cells of one glass, the activation energy of diffusion has a standard deviation of about 15%. The solution energy's is 0.06 eV for H in alloys and 0.2 eV in nitrides and carbides (of a typical 0.4 eV), 0.2 to 0.3 eV for N, O and F (about 10%), 0.3 to 0.4 eV for B, C and Cl (35 to 50%), and 0.2, 0.45 and 0.7 eV for He, S and Ar (about 20%). Br's is 0.7 eV, as large as its typical value. A smaller difference between two hosts may be chance. This sort of case hasn't been checked against measurements. For H in metallic glasses, the same calculation mostly gave barriers that were too high, by 30 to 80%, and too low a D."}, {"for": ["amorphous Ni₈₀P₂₀"], "about": "Plane-wave PAW DFT in VASP 6.6.1, as means over periodic cells of 100 to 120 atoms that learned potentials quenched. The learned potential PET-MAD-S 1.6 mapped the guest's sites and hops. PBEsol chose among them, and relaxed the lowest site and the highest saddle. r²SCAN and RPBE are single points on those structures, scaled to their own volumes of the host, and may themselves prefer others. r²SCAN overstates this host's moments. No value includes vibrations, and the search can miss a lower site or chain. Between the cells of one glass, the activation energy of diffusion has a standard deviation of about 15%. The solution energy's is 0.06 eV for H in alloys and 0.2 eV in nitrides and carbides (of a typical 0.4 eV), 0.2 to 0.3 eV for N, O and F (about 10%), 0.3 to 0.4 eV for B, C and Cl (35 to 50%), and 0.2, 0.45 and 0.7 eV for He, S and Ar (about 20%). Br's is 0.7 eV, as large as its typical value. A smaller difference between two hosts may be chance. Its check against measurements missed. With zero-point terms, the main method's activation energies for H's hops in Pd–Si, Pd–Cu–Si and Fe–Ni–B were off by +32, +43 and −3%, or 26% on average, for a mark of 25% that was set beforehand. Four of those six measurements are of local hops, and against the two of long-range diffusion ours are about 50 and 80% too high. Near room temperature D was too low in all four glasses, by about 4 times (Fe–Ni–B), 30 (Pd–Si), several hundred or more (Ni–P) and 10⁵ (Ni–Zr, whose samples had less Zr and a few per cent of H). As effective barriers those are 34% too high on average, for the same mark, and their differences between the glasses were worse than a guess of none. In Pd–Si, r²SCAN's solution energy matched one that we derived from an isotherm, which is unsure by about 30%, while PBEsol's was 140% deeper and RPBE's about zero. The measured Fe–Ni glasses mostly had P or Mo too. A sample's H may fill its deepest sites, and against heavily loaded Ni–Zr and Ti–Ni our activation energies are about 70% higher."}], "members": [{"member": "amorphous Co₂₀Fe₆₀B₂₀"}, {"member": "amorphous Co₅₀Ti₅₀"}, {"member": "amorphous Co₅₅W₄₅"}, {"member": "amorphous Co₆₉W₁₄P₁₇"}, {"member": "amorphous Co₈₉Zr₁₁"}, {"member": "amorphous Cu₅₀Zr₅₀", "r²SCAN": -0.34, "PBEsol": -0.42, "RPBE": -0.16}, {"member": "amorphous Cu₆₀Zr₄₀", "r²SCAN": -0.12, "PBEsol": -0.22, "RPBE": 0.05}, {"member": "amorphous Fe₄₀Ni₄₀B₂₀"}, {"member": "amorphous Ir₄₅Ta₅₅", "r²SCAN": 0.53, "PBEsol": 0.38, "RPBE": 0.63}, {"member": "amorphous MoN", "note": "Its record lists doubts.", "r²SCAN": 1.05, "PBEsol": 0.84, "RPBE": 1.15}, {"member": "amorphous Mo₂C", "r²SCAN": 0.64, "PBEsol": 0.45, "RPBE": 0.74}, {"member": "amorphous Ni₅₀Zr₅₀", "note": "Its record lists doubts.", "r²SCAN": -0.17, "PBEsol": -0.27, "RPBE": 0.0}, {"member": "amorphous Ni₈₀P₂₀"}, {"member": "amorphous Pd₇₈Cu₆Si₁₆", "note": "Its record lists doubts.", "r²SCAN": 0.1, "PBEsol": -0.04, "RPBE": 0.23}, {"member": "amorphous Pd₈₀Si₂₀", "r²SCAN": 0.2, "PBEsol": 0.06, "RPBE": 0.32}, {"member": "amorphous Ru₃₇Ta₃₇N₂₆", "r²SCAN": 0.47, "PBEsol": 0.32, "RPBE": 0.57}, {"member": "amorphous Ru₅₀Ta₅₀", "r²SCAN": 0.22, "PBEsol": 0.09, "RPBE": 0.35}, {"member": "amorphous Ru₇₀Ta₃₀", "r²SCAN": 0.37, "PBEsol": 0.17, "RPBE": 0.47}, {"member": "amorphous Ru₇₂B₂₈", "r²SCAN": 0.71, "PBEsol": 0.57, "RPBE": 0.79}, {"member": "amorphous Ru₈₀P₂₀", "r²SCAN": 0.67, "PBEsol": 0.5, "RPBE": 0.74}, {"member": "amorphous TaC", "note": "Its record lists doubts.", "r²SCAN": 1.16, "PBEsol": 0.9, "RPBE": 1.21}, {"member": "amorphous TaN", "r²SCAN": 0.92, "PBEsol": 0.68, "RPBE": 1.05}, {"member": "amorphous Ta₂N", "r²SCAN": 0.26, "PBEsol": 0.09, "RPBE": 0.41}, {"member": "amorphous Ta₃₆Si₁₄N₅₀", "note": "Its record lists doubts.", "r²SCAN": 1.21, "PBEsol": 0.95, "RPBE": 1.27}, {"member": "amorphous Ta₄N", "r²SCAN": 0.11, "PBEsol": 0.0, "RPBE": 0.27}, {"member": "amorphous Ta₄N₅", "r²SCAN": 1.49, "PBEsol": 1.17, "RPBE": 1.53}, {"member": "amorphous Ta₅₀C₂₅N₂₅", "note": "Its record lists doubts.", "r²SCAN": 1.02, "PBEsol": 0.87, "RPBE": 1.12}, {"member": "amorphous Ta₅₀N₃₂O₁₈", "r²SCAN": 0.61, "PBEsol": 0.45, "RPBE": 0.75}, {"member": "amorphous Ta₅₀Si₂₀N₃₀", "r²SCAN": 0.92, "PBEsol": 0.7, "RPBE": 0.99}, {"member": "amorphous Ta₇₅Si₂₅", "r²SCAN": 0.1, "PBEsol": -0.02, "RPBE": 0.26}, {"member": "amorphous TiN", "r²SCAN": 1.3, "PBEsol": 1.01, "RPBE": 1.4}, {"member": "amorphous TiSi", "r²SCAN": 0.65, "PBEsol": 0.46, "RPBE": 0.74}, {"member": "amorphous Ti₃₅Al₁₅N₅₀", "note": "Its record lists doubts.", "r²SCAN": 1.38, "PBEsol": 1.2, "RPBE": 1.42}, {"member": "amorphous Ti₃₅Si₂₂N₄₃", "r²SCAN": 1.07, "PBEsol": 0.83, "RPBE": 1.17}, {"member": "amorphous Ti₃₇Al₂₇C₃₆", "r²SCAN": 0.55, "PBEsol": 0.39, "RPBE": 0.67}, {"member": "amorphous Ti₄₂C₁₇N₄₁", "r²SCAN": 1.14, "PBEsol": 0.85, "RPBE": 1.16}, {"member": "amorphous Ti₄₂Si₈N₅₀", "note": "Its record lists doubts.", "r²SCAN": 1.21, "PBEsol": 0.98, "RPBE": 1.29}, {"member": "amorphous Ti₄₇N₃₃O₂₀", "r²SCAN": 1.2, "PBEsol": 1.01, "RPBE": 1.31}, {"member": "amorphous Ti₆₀Ni₄₀", "r²SCAN": -0.16, "PBEsol": -0.27, "RPBE": 0.03}, {"member": "amorphous WN", "r²SCAN": 1.28, "PBEsol": 0.95, "RPBE": 1.34}, {"member": "amorphous WSi₂", "note": "Its record lists doubts.", "r²SCAN": 1.09, "PBEsol": 0.83, "RPBE": 1.13}, {"member": "amorphous W₂C", "r²SCAN": 0.83, "PBEsol": 0.66, "RPBE": 0.93}, {"member": "amorphous W₂N", "note": "Its record lists doubts.", "r²SCAN": 0.8, "PBEsol": 0.55, "RPBE": 0.9}, {"member": "amorphous W₃₆Si₁₄N₅₀", "note": "Its record lists doubts.", "r²SCAN": 1.23, "PBEsol": 0.96, "RPBE": 1.3}, {"member": "amorphous W₄N", "r²SCAN": 0.71, "PBEsol": 0.56, "RPBE": 0.82}, {"member": "amorphous W₆₄B₂₀N₁₆", "r²SCAN": 0.9, "PBEsol": 0.68, "RPBE": 0.95}]}, {"quantity": "the activation energy of diffusion: the highest saddle on the lowest endless chain, over the lowest site, in eV", "methods_and_checks": [{"for": ["amorphous Co₂₀Fe₆₀B₂₀", "amorphous Co₅₀Ti₅₀", "amorphous Co₅₅W₄₅", "amorphous Co₆₉W₁₄P₁₇", "amorphous Co₈₉Zr₁₁", "amorphous Fe₄₀Ni₄₀B₂₀"], "about": "Plane-wave PAW DFT in VASP 6.6.1, as means over periodic cells of 100 to 120 atoms that learned potentials quenched. The learned potential PET-OMat-S 1.0 mapped the guest's sites and hops. PBEsol chose among them, and relaxed the lowest site and the highest saddle. r²SCAN and RPBE are single points on those structures, scaled to their own volumes of the host, and may themselves prefer others. r²SCAN overstates this host's moments. No value includes vibrations, and the search can miss a lower site or chain. Between the cells of one glass, the activation energy of diffusion has a standard deviation of about 15%. The solution energy's is 0.06 eV for H in alloys and 0.2 eV in nitrides and carbides (of a typical 0.4 eV), 0.2 to 0.3 eV for N, O and F (about 10%), 0.3 to 0.4 eV for B, C and Cl (35 to 50%), and 0.2, 0.45 and 0.7 eV for He, S and Ar (about 20%). Br's is 0.7 eV, as large as its typical value. A smaller difference between two hosts may be chance. Its check against measurements missed. With zero-point terms, the main method's activation energies for H's hops in Pd–Si, Pd–Cu–Si and Fe–Ni–B were off by +32, +43 and −3%, or 26% on average, for a mark of 25% that was set beforehand. Four of those six measurements are of local hops, and against the two of long-range diffusion ours are about 50 and 80% too high. Near room temperature D was too low in all four glasses, by about 4 times (Fe–Ni–B), 30 (Pd–Si), several hundred or more (Ni–P) and 10⁵ (Ni–Zr, whose samples had less Zr and a few per cent of H). As effective barriers those are 34% too high on average, for the same mark, and their differences between the glasses were worse than a guess of none. In Pd–Si, r²SCAN's solution energy matched one that we derived from an isotherm, which is unsure by about 30%, while PBEsol's was 140% deeper and RPBE's about zero. The measured Fe–Ni glasses mostly had P or Mo too. A sample's H may fill its deepest sites, and against heavily loaded Ni–Zr and Ti–Ni our activation energies are about 70% higher."}, {"for": ["amorphous Cu₅₀Zr₅₀", "amorphous Cu₆₀Zr₄₀", "amorphous Ir₄₅Ta₅₅", "amorphous Ni₅₀Zr₅₀", "amorphous Pd₇₈Cu₆Si₁₆", "amorphous Pd₈₀Si₂₀", "amorphous Ru₅₀Ta₅₀", "amorphous Ru₇₀Ta₃₀", "amorphous Ru₇₂B₂₈", "amorphous Ru₈₀P₂₀", "amorphous Ta₇₅Si₂₅", "amorphous Ti₆₀Ni₄₀"], "about": "Plane-wave PAW DFT in VASP 6.6.1, as means over periodic cells of 100 to 120 atoms that learned potentials quenched. The learned potential PET-MAD-S 1.6 mapped the guest's sites and hops. r²SCAN chose among them, and relaxed the lowest site and the highest saddle. PBEsol and RPBE are single points on those structures, scaled to their own volumes of the host, and may themselves prefer others. No value includes vibrations, and the search can miss a lower site or chain. Between the cells of one glass, the activation energy of diffusion has a standard deviation of about 15%. The solution energy's is 0.06 eV for H in alloys and 0.2 eV in nitrides and carbides (of a typical 0.4 eV), 0.2 to 0.3 eV for N, O and F (about 10%), 0.3 to 0.4 eV for B, C and Cl (35 to 50%), and 0.2, 0.45 and 0.7 eV for He, S and Ar (about 20%). Br's is 0.7 eV, as large as its typical value. A smaller difference between two hosts may be chance. Its check against measurements missed. With zero-point terms, the main method's activation energies for H's hops in Pd–Si, Pd–Cu–Si and Fe–Ni–B were off by +32, +43 and −3%, or 26% on average, for a mark of 25% that was set beforehand. Four of those six measurements are of local hops, and against the two of long-range diffusion ours are about 50 and 80% too high. Near room temperature D was too low in all four glasses, by about 4 times (Fe–Ni–B), 30 (Pd–Si), several hundred or more (Ni–P) and 10⁵ (Ni–Zr, whose samples had less Zr and a few per cent of H). As effective barriers those are 34% too high on average, for the same mark, and their differences between the glasses were worse than a guess of none. In Pd–Si, r²SCAN's solution energy matched one that we derived from an isotherm, which is unsure by about 30%, while PBEsol's was 140% deeper and RPBE's about zero. The measured Fe–Ni glasses mostly had P or Mo too. A sample's H may fill its deepest sites, and against heavily loaded Ni–Zr and Ti–Ni our activation energies are about 70% higher."}, {"for": ["amorphous MoN", "amorphous Mo₂C", "amorphous Ru₃₇Ta₃₇N₂₆", "amorphous TaC", "amorphous TaN", "amorphous Ta₂N", "amorphous Ta₃₆Si₁₄N₅₀", "amorphous Ta₄N", "amorphous Ta₄N₅", "amorphous Ta₅₀C₂₅N₂₅", "amorphous Ta₅₀N₃₂O₁₈", "amorphous Ta₅₀Si₂₀N₃₀", "amorphous TiN", "amorphous TiSi", "amorphous Ti₃₅Al₁₅N₅₀", "amorphous Ti₃₅Si₂₂N₄₃", "amorphous Ti₃₇Al₂₇C₃₆", "amorphous Ti₄₂C₁₇N₄₁", "amorphous Ti₄₂Si₈N₅₀", "amorphous Ti₄₇N₃₃O₂₀", "amorphous WN", "amorphous WSi₂", "amorphous W₂C", "amorphous W₂N", "amorphous W₃₆Si₁₄N₅₀", "amorphous W₄N", "amorphous W₆₄B₂₀N₁₆"], "about": "Plane-wave PAW DFT in VASP 6.6.1, as means over periodic cells of 100 to 120 atoms that learned potentials quenched. The learned potential PET-MAD-S 1.6 mapped the guest's sites and hops. r²SCAN chose among them, and relaxed the lowest site and the highest saddle. PBEsol and RPBE are single points on those structures, scaled to their own volumes of the host, and may themselves prefer others. No value includes vibrations, and the search can miss a lower site or chain. Between the cells of one glass, the activation energy of diffusion has a standard deviation of about 15%. The solution energy's is 0.06 eV for H in alloys and 0.2 eV in nitrides and carbides (of a typical 0.4 eV), 0.2 to 0.3 eV for N, O and F (about 10%), 0.3 to 0.4 eV for B, C and Cl (35 to 50%), and 0.2, 0.45 and 0.7 eV for He, S and Ar (about 20%). Br's is 0.7 eV, as large as its typical value. A smaller difference between two hosts may be chance. This sort of case hasn't been checked against measurements. For H in metallic glasses, the same calculation mostly gave barriers that were too high, by 30 to 80%, and too low a D."}, {"for": ["amorphous Ni₈₀P₂₀"], "about": "Plane-wave PAW DFT in VASP 6.6.1, as means over periodic cells of 100 to 120 atoms that learned potentials quenched. The learned potential PET-MAD-S 1.6 mapped the guest's sites and hops. PBEsol chose among them, and relaxed the lowest site and the highest saddle. r²SCAN and RPBE are single points on those structures, scaled to their own volumes of the host, and may themselves prefer others. r²SCAN overstates this host's moments. No value includes vibrations, and the search can miss a lower site or chain. Between the cells of one glass, the activation energy of diffusion has a standard deviation of about 15%. The solution energy's is 0.06 eV for H in alloys and 0.2 eV in nitrides and carbides (of a typical 0.4 eV), 0.2 to 0.3 eV for N, O and F (about 10%), 0.3 to 0.4 eV for B, C and Cl (35 to 50%), and 0.2, 0.45 and 0.7 eV for He, S and Ar (about 20%). Br's is 0.7 eV, as large as its typical value. A smaller difference between two hosts may be chance. Its check against measurements missed. With zero-point terms, the main method's activation energies for H's hops in Pd–Si, Pd–Cu–Si and Fe–Ni–B were off by +32, +43 and −3%, or 26% on average, for a mark of 25% that was set beforehand. Four of those six measurements are of local hops, and against the two of long-range diffusion ours are about 50 and 80% too high. Near room temperature D was too low in all four glasses, by about 4 times (Fe–Ni–B), 30 (Pd–Si), several hundred or more (Ni–P) and 10⁵ (Ni–Zr, whose samples had less Zr and a few per cent of H). As effective barriers those are 34% too high on average, for the same mark, and their differences between the glasses were worse than a guess of none. In Pd–Si, r²SCAN's solution energy matched one that we derived from an isotherm, which is unsure by about 30%, while PBEsol's was 140% deeper and RPBE's about zero. The measured Fe–Ni glasses mostly had P or Mo too. A sample's H may fill its deepest sites, and against heavily loaded Ni–Zr and Ti–Ni our activation energies are about 70% higher."}], "members": [{"member": "amorphous Co₂₀Fe₆₀B₂₀"}, {"member": "amorphous Co₅₀Ti₅₀"}, {"member": "amorphous Co₅₅W₄₅"}, {"member": "amorphous Co₆₉W₁₄P₁₇"}, {"member": "amorphous Co₈₉Zr₁₁"}, {"member": "amorphous Cu₅₀Zr₅₀", "r²SCAN": 0.61, "PBEsol": 0.56, "RPBE": 0.54}, {"member": "amorphous Cu₆₀Zr₄₀", "r²SCAN": 0.79, "PBEsol": 0.75, "RPBE": 0.72}, {"member": "amorphous Fe₄₀Ni₄₀B₂₀"}, {"member": "amorphous Ir₄₅Ta₅₅", "r²SCAN": 0.96, "PBEsol": 0.94, "RPBE": 0.89}, {"member": "amorphous MoN", "note": "Its record lists doubts.", "r²SCAN": 1.38, "PBEsol": 1.32, "RPBE": 1.29}, {"member": "amorphous Mo₂C", "r²SCAN": 0.79, "PBEsol": 0.75, "RPBE": 0.72}, {"member": "amorphous Ni₅₀Zr₅₀", "note": "Its record lists doubts.", "r²SCAN": 0.72, "PBEsol": 0.68, "RPBE": 0.66}, {"member": "amorphous Ni₈₀P₂₀"}, {"member": "amorphous Pd₇₈Cu₆Si₁₆", "note": "Its record lists doubts.", "r²SCAN": 0.3, "PBEsol": 0.36, "RPBE": 0.28}, {"member": "amorphous Pd₈₀Si₂₀", "r²SCAN": 0.34, "PBEsol": 0.4, "RPBE": 0.31}, {"member": "amorphous Ru₃₇Ta₃₇N₂₆", "r²SCAN": 0.79, "PBEsol": 0.77, "RPBE": 0.71}, {"member": "amorphous Ru₅₀Ta₅₀", "r²SCAN": 0.55, "PBEsol": 0.55, "RPBE": 0.5}, {"member": "amorphous Ru₇₀Ta₃₀", "r²SCAN": 0.56, "PBEsol": 0.57, "RPBE": 0.51}, {"member": "amorphous Ru₇₂B₂₈", "r²SCAN": 0.68, "PBEsol": 0.76, "RPBE": 0.63}, {"member": "amorphous Ru₈₀P₂₀", "r²SCAN": 0.66, "PBEsol": 0.71, "RPBE": 0.6}, {"member": "amorphous TaC", "note": "Its record lists doubts.", "r²SCAN": 1.59, "PBEsol": 1.42, "RPBE": 1.44}, {"member": "amorphous TaN", "r²SCAN": 1.3, "PBEsol": 1.12, "RPBE": 1.22}, {"member": "amorphous Ta₂N", "r²SCAN": 0.88, "PBEsol": 0.79, "RPBE": 0.81}, {"member": "amorphous Ta₃₆Si₁₄N₅₀", "note": "Its record lists doubts.", "r²SCAN": 1.76, "PBEsol": 1.49, "RPBE": 1.55}, {"member": "amorphous Ta₄N", "r²SCAN": 0.68, "PBEsol": 0.67, "RPBE": 0.63}, {"member": "amorphous Ta₄N₅", "r²SCAN": 1.84, "PBEsol": 1.69, "RPBE": 1.67}, {"member": "amorphous Ta₅₀C₂₅N₂₅", "note": "Its record lists doubts.", "r²SCAN": 1.52, "PBEsol": 1.45, "RPBE": 1.41}, {"member": "amorphous Ta₅₀N₃₂O₁₈", "r²SCAN": 1.25, "PBEsol": 1.1, "RPBE": 1.1}, {"member": "amorphous Ta₅₀Si₂₀N₃₀", "PBEsol": 1.03, "RPBE": 1.02}, {"member": "amorphous Ta₇₅Si₂₅", "r²SCAN": 0.59, "PBEsol": 0.59, "RPBE": 0.55}, {"member": "amorphous TiN", "r²SCAN": 2.01, "PBEsol": 1.77, "RPBE": 1.87}, {"member": "amorphous TiSi", "r²SCAN": 1.15, "RPBE": 1.05}, {"member": "amorphous Ti₃₅Al₁₅N₅₀", "note": "Its record lists doubts.", "r²SCAN": 2.05, "PBEsol": 1.89, "RPBE": 1.82}, {"member": "amorphous Ti₃₅Si₂₂N₄₃", "r²SCAN": 1.45, "PBEsol": 1.27, "RPBE": 1.35}, {"member": "amorphous Ti₃₇Al₂₇C₃₆", "r²SCAN": 1.03, "PBEsol": 0.94, "RPBE": 0.93}, {"member": "amorphous Ti₄₂C₁₇N₄₁", "r²SCAN": 1.67, "PBEsol": 1.53, "RPBE": 1.49}, {"member": "amorphous Ti₄₂Si₈N₅₀", "note": "Its record lists doubts.", "r²SCAN": 1.86, "PBEsol": 1.63, "RPBE": 1.69}, {"member": "amorphous Ti₄₇N₃₃O₂₀", "r²SCAN": 1.75, "PBEsol": 1.63, "RPBE": 1.62}, {"member": "amorphous Ti₆₀Ni₄₀", "r²SCAN": 0.64, "PBEsol": 0.62, "RPBE": 0.61}, {"member": "amorphous WN", "r²SCAN": 1.64, "PBEsol": 1.39, "RPBE": 1.43}, {"member": "amorphous WSi₂", "note": "Its record lists doubts.", "r²SCAN": 1.05, "PBEsol": 0.97, "RPBE": 0.98}, {"member": "amorphous W₂C", "r²SCAN": 0.89, "PBEsol": 0.91, "RPBE": 0.86}, {"member": "amorphous W₂N", "note": "Its record lists doubts.", "PBEsol": 1.04, "RPBE": 1.05}, {"member": "amorphous W₃₆Si₁₄N₅₀", "note": "Its record lists doubts.", "r²SCAN": 1.76, "PBEsol": 1.62, "RPBE": 1.64}, {"member": "amorphous W₄N", "r²SCAN": 0.94, "PBEsol": 0.94, "RPBE": 0.88}, {"member": "amorphous W₆₄B₂₀N₁₆", "r²SCAN": 0.97, "PBEsol": 0.9, "RPBE": 0.87}]}]}